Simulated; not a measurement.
{"formula": "Hf3Zr3MnTe2", "space_group": "P-62m", "property": "orbital make-up of the electronic states", "method": {"name": "r²SCAN, with Löwdin's projections of the states", "program": "our DFT code", "known_error": "In our tests on 61 crystals, our DFT code and VASP agreed within 0.05 eV on a centre and 1 point on a share nine times in ten, but another choice of orbitals often changes a share by 10 to 60% of itself, and typically moves a centre by 0.1 eV, or by 0.3 for an early metal's d and 0.7 for a metal's p."}, "notes": ["Our DFT code projects the states on free atoms' orbitals, made orthogonal by Löwdin's method, and our own script averages over energy, so counts and shares are approximate.", "A shell's centre is the mean energy of the middle 80% of its filled states, over all its element's atoms, and its marks are the means around their 10% and 90% points. Its count includes its share of the bonds, so a formally empty shell has one too.", "Energies are from the Fermi level, and states are counted down to −12 eV, or −17 for Hf 5d, Zr 4d, Te 5s and Te 5p. A shell may have gaps between its marks, so its centre is a mean and needn't be a level. Weight in a distant band can pull a mark far out, and the centre too.", "Densities of states are of both spins, and are converged to about 5%, except beside narrow peaks and in dips. Those at the Fermi level are averaged over about 0.1 eV, so beside a steep edge they take in its tail.", "The rest of the states lies in shells that aren't named, such as most elements' outer s, or in no orbital, as between the atoms. Most metals' empty p shells aren't projected on, so their neighbours' counts and shares take in part of that weight.", "These states are calculated without spin–orbit coupling, which would split Hf 5d and Te 5p.", "The remaining notes are on the crystal's structure and ground state.", "r²SCAN can give a metal moments that are too large, or that the real one lacks, and can choose the wrong order."], "caution": "The crystal's structure or ground state is in some doubt; see the notes after the results.", "structure": {"cell": {"a": 7.752, "c": 3.655}, "sites": [["Hf", "3f", 0.4022, 0, 0], ["Zr", "3g", 0.7564, 0, 0.5], ["Mn", "1a", 0, 0, 0], ["Te", "2d", "1/3", "2/3", 0.5]], "relaxed_in": "r²SCAN", "starting_structure": "a calculated one from the Open Quantum Materials Database"}, "values": {"filled_shells": {"Hf 5d": {"electrons_per_atom": 3.2, "centre_eV": -2.19, "lower_mark_eV": -6.5, "upper_mark_eV": -0.5}, "Zr 4d": {"electrons_per_atom": 3.2, "centre_eV": -1.84, "lower_mark_eV": -4.6, "upper_mark_eV": -0.4}, "Mn 3d": {"electrons_per_atom": 5.8, "centre_eV": -2.38, "lower_mark_eV": -3.2, "upper_mark_eV": -0.8}, "Te 5s": {"electrons_per_atom": 1.6, "centre_eV": -13.42, "lower_mark_eV": -13.9, "upper_mark_eV": -10.9}, "Te 5p": {"electrons_per_atom": 4.2, "centre_eV": -5.36, "lower_mark_eV": -6.8, "upper_mark_eV": -2.9}}, "states_at_the_fermi_level_per_eV_per_atom": 0.55, "mean_states_per_eV_per_atom_in_ranges_from_the_fermi_level": {"−1.5 to 0 eV": 0.81, "−0.3 to 0 eV": 0.62, "0 to 0.3 eV": 0.75, "0 to 1.5 eV": 0.84}, "shares_at_the_fermi_level_percent": {"Zr 4d": 44, "Hf 5d": 35, "Mn 3d": 10, "Te 5p": 2, "the rest": 8}, "states_at_the_fermi_level_per_eV_per_atom_of_its_element": {"Hf 5d": 0.58, "Zr 4d": 0.73, "Mn 3d": 0.51, "Te 5s": 0.009, "Te 5p": 0.047}}, "ground_state": {"method": "r²SCAN", "program": "our DFT code", "energy_above_hull_meV_per_atom": 99, "magnetic_order": "ferromagnetic"}, "notes_on_the_results": {"notes": ["Within 1.5 eV of the Fermi level the density of states, per eV and atom and averaged over about 0.1 eV, is highest (1.11) at +1.30 eV. Within 1.5 eV of the Fermi level it is lowest (0.55) at −0.05 eV.", "The remaining notes are on the crystal's structure and ground state.", "Another structure of this formula, one from OQMD in space group P-62m too but with its atoms arranged differently, lies 94 meV per atom below the crystal."]}, "run_times": {"this_property": ["Our DFT code, r²SCAN single point with density of states, 2 runs (9 atoms, 1,800-point k-mesh for the density of states, spin-polarised): 2.6 min (360 k-points) and 3.1 min (960 k-points) on 16 vCPUs (Intel Xeon)."]}}